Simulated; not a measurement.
{"formula": "Ag2VF6", "space_group": "P4_2/mnm", "property": "phonon spectrum", "method": {"name": "harmonic phonons by finite displacements in r²SCAN+U", "program": "Our DFT code for the forces and phonopy 4.13 for the interpolation, with our own scripts for the force constants and sums", "known_error": "In our tests of r²SCAN, 11 of 136 crystals with a measured structure had an imaginary mode, and in 7 crystals whose lowest mode was at 20i to 73i cm⁻¹, VASP's lay within 9 cm⁻¹ of it."}, "notes": ["The force constants are from frozen waves at 6 distinct wavevectors, on a superlattice that is at least 10 Å across.", "The LO–TO splitting is from Born charges and ε∞ found by perturbation theory in our DFT code with PBEsol+U, on the crystal as relaxed in PBEsol+U, with a U of 2.4 eV on V, so the longitudinal modes and the highest frequency are less sure than the rest.", "The optical frequencies at Γ are without the shift of the longitudinal modes.", "The zone's boundary is listed only where a wave doubles the cell.", "The dispersion's lines are in the reciprocal axes of the conventional cell, and run from Γ up to the wave that doubles the primitive cell. A point with * is interpolated, which is least sure for the lowest branches, and can make a real mode imaginary. At ζ = 0 the longitudinal modes have their shift for that direction.", "A negative frequency is an imaginary one.", "The remaining notes are on the crystal's structure and ground state.", "In our tests on five chlorides and bromides, the gap in r²SCAN with a U was up to 1.5 eV too narrow. We have tested no fluoride, whose gap may be several eV too narrow.", "r²SCAN+U can choose the wrong magnetic order, or give one to a crystal that really has none.", "A U can give moments to a compound with one d electron that really has none, as it does the metal SrVO₃, and VO₂, whose ions really pair."], "caution": "Some of these results are doubtful; see the notes after them.", "values": {"has_imaginary_modes": true, "most_imaginary_frequency_cm-1": -40, "most_imaginary_at": "Γ", "highest_frequency_cm-1": 654, "optical_frequencies_at_gamma_cm-1": [-40, -34, 6, 6, 34, 34, 62, 70, 70, 76, 76, 95, 103, 103, 109, 111, 111, 137, 138, 142, 147, 167, 167, 202, 202, 230, 232, 240, 246, 251, 251, 261, 261, 274, 277, 277, 308, 320, 332, 456, 457, 465, 465, 520, 525, 525, 577, 577, 591, 591, 613], "highest_longitudinal_frequency_at_gamma_cm-1": 654, "frequencies_at_zone_boundary_cm-1": {"Z": [-37, -37, 4, 4, 10, 10, 31, 31, 63, 63, 63, 63, 82, 82, 87, 87, 101, 101, 111, 111, 145, 145, 160, 160, 165, 165, 203, 203, 231, 231, 242, 242, 251, 251, 262, 262, 278, 278, 288, 288, 335, 335, 456, 456, 465, 465, 525, 525, 577, 577, 591, 591, 614, 614], "M": [-24, -24, 21, 21, 33, 33, 44, 44, 48, 48, 68, 68, 90, 90, 98, 98, 99, 99, 121, 121, 130, 130, 136, 136, 166, 166, 200, 200, 214, 214, 218, 218, 263, 263, 275, 275, 280, 280, 290, 290, 339, 339, 467, 467, 504, 504, 537, 537, 538, 538, 586, 586, 593, 593], "A": [-19, -19, 29, 29, 33, 33, 33, 33, 60, 60, 74, 74, 83, 83, 93, 93, 96, 96, 120, 120, 135, 135, 136, 136, 166, 166, 200, 200, 214, 214, 218, 218, 262, 262, 275, 275, 280, 280, 290, 290, 340, 340, 466, 466, 499, 499, 539, 539, 541, 541, 586, 586, 592, 592], "R": [-11, -11, -8, -8, 46, 46, 54, 54, 70, 70, 72, 72, 85, 85, 93, 93, 111, 111, 112, 112, 137, 137, 143, 143, 149, 149, 177, 177, 225, 225, 228, 228, 261, 261, 268, 268, 285, 285, 286, 286, 339, 339, 464, 464, 470, 470, 515, 515, 544, 544, 588, 588, 647, 647], "X": [-8, -8, 25, 25, 35, 35, 46, 46, 72, 72, 84, 84, 85, 85, 90, 90, 102, 102, 122, 122, 135, 135, 140, 140, 150, 150, 178, 178, 225, 225, 228, 228, 261, 261, 267, 267, 286, 286, 286, 286, 339, 339, 462, 462, 469, 469, 520, 520, 547, 547, 588, 588, 645, 645]}, "dispersion_cm-1": {"(ζ, 0, 0)": {"ζ = 0": [-40, -34, 0, 0, 0, 6, 6, 34, 35, 62, 70, 70, 76, 92, 95, 103, 103, 109, 111, 125, 137, 138, 142, 147, 167, 167, 202, 205, 230, 232, 240, 246, 251, 251, 261, 265, 274, 277, 278, 308, 320, 332, 456, 457, 465, 465, 520, 525, 544, 577, 591, 591, 613, 654], "ζ = 1/4*": [-30, -25, 15, 24, 25, 32, 32, 55, 57, 59, 75, 77, 77, 82, 96, 99, 99, 109, 114, 125, 136, 138, 141, 144, 156, 160, 191, 192, 227, 228, 231, 236, 257, 258, 265, 267, 276, 282, 283, 299, 328, 337, 458, 462, 462, 465, 525, 526, 535, 586, 588, 590, 609, 654], "ζ = 1/2": [-8, -8, 25, 25, 35, 35, 46, 46, 72, 72, 84, 84, 85, 85, 90, 90, 102, 102, 122, 122, 135, 135, 140, 140, 150, 150, 178, 178, 225, 225, 228, 228, 261, 261, 267, 267, 286, 286, 286, 286, 339, 339, 462, 462, 469, 469, 520, 520, 547, 547, 588, 588, 645, 645]}, "(ζ, ζ, 0)": {"ζ = 0": [-40, -34, 0, 0, 0, 6, 6, 34, 35, 62, 70, 70, 76, 92, 95, 103, 103, 109, 111, 125, 137, 138, 142, 147, 167, 167, 202, 205, 230, 232, 240, 246, 251, 251, 261, 265, 274, 277, 278, 308, 320, 332, 456, 457, 465, 465, 520, 525, 544, 577, 591, 591, 613, 654], "ζ = 1/4*": [-17, -16, 5, 18, 21, 39, 44, 44, 56, 69, 73, 82, 84, 91, 93, 96, 100, 103, 117, 121, 130, 136, 139, 142, 151, 167, 178, 201, 222, 223, 223, 232, 257, 262, 268, 273, 278, 284, 285, 293, 330, 342, 462, 465, 466, 470, 529, 531, 559, 568, 586, 586, 595, 641], "ζ = 1/2": [-24, -24, 21, 21, 33, 33, 44, 44, 48, 48, 68, 68, 90, 90, 98, 98, 99, 99, 121, 121, 130, 130, 136, 136, 166, 166, 200, 200, 214, 214, 218, 218, 263, 263, 275, 275, 280, 280, 290, 290, 339, 339, 467, 467, 504, 504, 537, 537, 538, 538, 586, 586, 593, 593]}, "(0, 0, ζ)": {"ζ = 0": [-40, -34, 0, 0, 0, 6, 6, 34, 34, 62, 70, 70, 76, 76, 95, 103, 103, 109, 111, 111, 137, 142, 147, 167, 167, 171, 202, 202, 230, 232, 240, 246, 251, 251, 261, 261, 274, 277, 277, 308, 320, 342, 456, 457, 465, 465, 525, 525, 577, 577, 591, 591, 605, 613], "ζ = 1/4*": [-39, -35, 3, 3, 8, 8, 33, 33, 34, 65, 65, 67, 83, 83, 91, 94, 102, 102, 111, 111, 143, 146, 148, 166, 166, 168, 203, 203, 230, 232, 241, 244, 251, 251, 262, 262, 277, 277, 278, 300, 327, 340, 456, 457, 465, 465, 525, 525, 577, 577, 591, 591, 609, 614], "ζ = 1/2": [-37, -37, 4, 4, 10, 10, 31, 31, 63, 63, 63, 63, 82, 82, 87, 87, 101, 101, 111, 111, 145, 145, 160, 160, 165, 165, 203, 203, 231, 231, 242, 242, 251, 251, 262, 262, 278, 278, 288, 288, 335, 335, 456, 456, 465, 465, 525, 525, 577, 577, 591, 591, 614, 614]}}, "density_of_states": {"bin_width_cm-1": 40, "percent_of_modes": [8, 11, 14, 10, 5, 8, 9, 6, 4, 0, 0, 7, 1, 6, 5, 2, 1], "percent_imaginary": 3.1}, "mean_frequency_cm-1": null, "zero_point_energy_meV_per_atom": null, "vibrational_entropy_J_per_K_mol_atoms": null, "isochoric_heat_capacity_J_per_K_mol_atoms": null}, "structure": {"cell": {"a": 5.137, "c": 10.299}, "sites": [["Ag", "4e", 0, 0, 0.3385], ["V", "2a", 0, 0, 0], ["F", "4f", 0.2487, 0.2487, 0], ["F", "8j", 0.3218, 0.3218, 0.3678]], "relaxed_in": "r²SCAN+U (U = 1 eV on V)", "starting_structure": "a calculated one from the Open Quantum Materials Database"}, "ground_state": {"method": "r²SCAN+U", "program": "our DFT code", "energy_above_hull_meV_per_atom": 8, "magnetic_order": "antiferromagnetic", "kind_of_order_is_decided_in_this_method": false}, "notes_on_the_results": {"notes": ["There are imaginary modes at 6 of the 6 wavevectors that were calculated. The lowest calculated mode is 40i cm⁻¹ at Γ. It has 100% of its kinetic energy on F, and moves the atoms mostly perpendicular to c. F moves furthest. So the crystal would distort at 0 K, unless zero-point motion prevents it. Heat can make such a structure stable, which harmonic phonons can't show.", "The sums over the modes don't count as values, since they need every mode to be real. With every imaginary mode, which is 3.1% of all, taken as a real one of the same size, the sums over the zone give a mean frequency of 237 cm⁻¹, a zero-point energy of 44.0 meV per atom, and at 298 K an entropy of 33.9 and a heat capacity of 21.5 J/(K·mol of atoms). The lowest gap in the spectrum runs from 205 to 214 cm⁻¹.", "The forces are those of its calculated antiferromagnetic order at 0 K.", "The remaining notes are on the crystal's structure and ground state.", "The crystal lies 8 meV per atom above another structure of this formula, one from our own calculations in space group P-1.", "The magnetic order is undecided, since the lowest states are too close to rank with confidence.", "The gap depends on the order: in r²SCAN+U and on the same k-points, another state, with a net moment of 1.0 μB per formula unit, has a gap that is 0.08 eV narrower."]}, "run_times": {"this_property": ["Our DFT code, r²SCAN+U single point, 42 runs (spin-polarised): from 17 s (18 atoms, 128 k-points) to 2.7 min (36 atoms, 64 k-points) on 16 vCPUs (AMD EPYC), summing to 78 min.", "Our DFT code, PBEsol+U single point, 4 runs (18 atoms, spin-polarised): from 9 s (18 k-points, light settings) to 15 s (75 k-points) on 4 vCPUs (AMD EPYC), summing to 52 s.", "Our DFT code, PBEsol+U search for the lowest filling of the orbitals, 2 runs (18 atoms, 8 k-points, spin-polarised, light settings): 7 to 33 s each on 4 vCPUs (AMD EPYC).", "Our DFT code, PBEsol+U relaxation, 2 runs (18 atoms, spin-polarised): 12 s (150 k-points, 2 steps) and 18 s (75 k-points, 7 steps) on 16 vCPUs (AMD EPYC).", "Our DFT code, PBEsol+U single point with band energies, 3 runs (18 atoms, 150 k-points, spin-polarised): from 15 s (bands at 51 k-points) to 20 s (bands at 45 k-points) on 16 vCPUs (AMD EPYC), summing to 53 s.", "Our DFT code, PBEsol+U DFPT permittivity and Born charges with their ground state (18 atoms, 100 k-points, further k-points of its own for the field's response, spin-polarised): 86 s on 16 vCPUs (AMD EPYC).", "phonopy, phonon spectrum and thermal properties from given force constants (18 atoms): 2 s on 4 vCPUs (AMD EPYC).", "phonopy, phonon density of states from given force constants (18 atoms): 1 s on 4 vCPUs (AMD EPYC).", "phonopy, phonon dispersion from given force constants (18 atoms): 1 s on 4 vCPUs (AMD EPYC).", "Together these used 22 vCPU-hours."]}}